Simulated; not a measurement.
{"formula": "La4Sb2O", "space_group": "I4/mmm", "property": "orbital make-up of the electronic states", "method": {"name": "r²SCAN+rVV10, with Löwdin's projections of the states", "program": "our DFT code", "known_error": "In our tests on 61 crystals, our DFT code and VASP agreed within 0.05 eV on a centre and 1 point on a share nine times in ten, but another choice of orbitals often changes a share by 10 to 60% of itself, and typically moves a centre by 0.1 eV, or by 0.3 for an early metal's d and 0.7 for a metal's p."}, "notes": ["Our DFT code projects the states on free atoms' orbitals, made orthogonal by Löwdin's method, and our own script averages over energy, so counts and shares are approximate.", "A shell's centre is the mean energy of the middle 80% of its filled states, over all its element's atoms, and its marks are the means around their 10% and 90% points. Its count includes its share of the bonds, so a formally empty shell has one too.", "What a shell has below the lowest energy that is counted, as in the 2s bands of N, O and F, is left out, so its count can be short.", "Energies are from the Fermi level, and states are counted down to −12 eV, or −17 for Sb 5s. A shell may have gaps between its marks, so its centre is a mean and needn't be a level. Weight in a distant band can pull a mark far out, and the centre too.", "Densities of states are of both spins, and are converged to about 5%, except beside narrow peaks and in dips. Those at the Fermi level are averaged over about 0.1 eV, so beside a steep edge they take in its tail.", "The rest of the states lies in shells that aren't named, such as most elements' outer s, or in no orbital, as between the atoms. Most metals' empty p shells aren't projected on, so their neighbours' counts and shares take in part of that weight.", "The d shell of La is wide enough to take in part of the neighbours' states, so its weight in the filled states and at the Fermi level can be too high.", "The f shell of La is empty in the free atom, so its count is mixed in from other states, and its weight in the filled states and at the Fermi level depends much on the projection.", "These states are calculated without spin–orbit coupling, which would split Sb 5p."], "structure": {"cell": {"a": 4.773, "c": 17.682}, "sites": [["La", "4c", 0, 0.5, 0], ["La", "4e", 0, 0, 0.1757], ["Sb", "4e", 0, 0, 0.3612], ["O", "2a", 0, 0, 0]], "relaxed_in": "r²SCAN+rVV10", "starting_structure": "a calculated one from the Alexandria database"}, "values": {"filled_shells": {"La 5d": {"electrons_per_atom": 2.1, "centre_eV": -2.05, "lower_mark_eV": -6.8, "upper_mark_eV": -0.2}, "La 4f": {"electrons_per_atom": 0.2, "centre_eV": -2.4, "lower_mark_eV": -5.7, "upper_mark_eV": -0.1}, "Sb 5s": {"electrons_per_atom": 1.5, "centre_eV": -9.34, "lower_mark_eV": -9.6, "upper_mark_eV": -9.2}, "Sb 5p": {"electrons_per_atom": 3.7, "centre_eV": -2.64, "lower_mark_eV": -3.4, "upper_mark_eV": -2.0}, "O 2p": {"electrons_per_atom": 4.6, "centre_eV": -5.41, "lower_mark_eV": -6.3, "upper_mark_eV": -4.2}}, "states_at_the_fermi_level_per_eV_per_atom": 0.74, "mean_states_per_eV_per_atom_in_ranges_from_the_fermi_level": {"−1.5 to 0 eV": 0.38, "−0.3 to 0 eV": 1.06, "0 to 0.3 eV": 0.59, "0 to 1.5 eV": 1.22}, "shares_at_the_fermi_level_percent": {"La 5d": 83, "La 4f": 9, "Sb 5p": 3, "O 2p": 1, "the rest": 4}, "states_at_the_fermi_level_per_eV_per_atom_of_its_element": {"La 5d": 1.08, "La 4f": 0.12, "Sb 5s": 0.005, "Sb 5p": 0.07, "O 2p": 0.031}}, "ground_state": {"method": "r²SCAN+rVV10", "program": "our DFT code", "energy_above_hull_meV_per_atom": 78, "magnetic_order": "none"}, "notes_on_the_results": {"notes": ["Within 1.5 eV of the Fermi level the density of states, per eV and atom and averaged over about 0.1 eV, is highest (4.27) at the upper end of that range. Unaveraged, it is under 0.002, as in a gap or a very light band, from about −1.32 to −1.07 eV."]}, "run_times": {"this_property": ["Our DFT code, r²SCAN+rVV10 single point with density of states (7 atoms, 8×8×8 k-mesh, 14×14×14 k-mesh for the density of states): 22 s on 16 vCPUs (AMD EPYC)."]}}